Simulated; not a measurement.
{"material": "amorphous SiO₂/largely crystalline HfO₂ with an oxide layer of 75% Ca and 25% Nb", "family": "dipole layers between amorphous silica and largely crystalline hafnia", "design": {"dopant": "Nb", "codopant": "Ca", "share": 75}, "added_cations_1e14_per_cm2": {"Ca": 5.44, "Nb": 1.81}, "method": "Learned potentials made this structure. NEP89 quenched the two films, and PET-MAD relaxed them, and then, with every mass set to 25 u, melted the middle of the stack at 5000 K, held it at 3200 K for 4.5 ps, cooled it to 1400 K in 9 ps and then to 100 K, and relaxed it. r²SCAN at 500 eV (PAW, Γ point, dipole correction) then relaxed it for up to 12 steps, towards 0.12 eV/Å. Atoms tagged 0 stayed where the potentials put them, and those tagged 2 moved as one body. The undoped stacks' and crystalline oxides' values were calculated beforehand in the DFT code, with the same PAW files. A threshold shift is the vacuum step of a blank, which is the same stack with a layer of HfO₂, less this stack's.", "check_against_measurements": "This method missed its check: for six elements, differences between mean shifts were 0.32 V off, where 0.25 was allowed and predicting no change gives 0.44. That supports a large change's direction, and not its size. The other quantities are unchecked. No measured shift was compared for Ca. No measured shift was compared for Nb.", "limits": "There is no silicon channel, gate metal or fixed charge, and the layer was put at the interface by hand. The potentials have no explicit long-range electrostatics. PET-MAD's energies favour large dipoles more than r²SCAN's do, so it probably exaggerates differences between layers. The slab's free faces can set its gap. The melt's height is fixed by an assumed volume for each oxide, which the added thickness mostly repeats.", "note": "This is one small glass. Its step scatters from glass to glass by 0.6 to 1.2 V, depending on the layer, so only the mean of many is a prediction. A state's shares are as the DFT code divides it among the atoms, and another division would give other shares.", "zero_of_the_shifts": "The blank only adds HfO₂ to HfO₂, which should shift nothing, yet its vacuum step lies 0.26 ± 0.05 V from that of the stack with no layer, for an unknown cause. So the zero of these shifts is unsure by about that much, and those from the blank were mostly more negative than the measured ones.", "threshold_shift_of_all_cells_V": {"mean": -0.777, "standard_error": 0.077, "cells": 128, "mean_from_the_stack_with_no_layer": -0.513}, "r2SCAN": {"vacuum_step_hafnia_less_silica_eV": -2.044, "slab_gap_eV": 3.109, "highest_filled_state_shares": {"O": 0.94, "Si": 0.04, "Hf": 0.0, "Ca": 0.02, "Nb": 0.01}, "lowest_empty_state_shares": {"O": 0.38, "Si": 0.0, "Hf": 0.07, "Ca": 0.02, "Nb": 0.53}, "threshold_shift_V": -0.342, "largest_force_left_eV_per_angstrom": 0.109, "dopants": {"Ca": {"effective_coordination_number": 4.36, "oxygen_bond_angstrom": 2.322, "share_of_its_oxygens_on_Si": 0.6, "share_of_its_oxygens_on_Hf": 0.45}, "Nb": {"effective_coordination_number": 3.81, "oxygen_bond_angstrom": 1.865, "share_of_its_oxygens_on_Si": 0.44, "share_of_its_oxygens_on_Hf": 0.33}}, "Si_O_Si_bridges": 41, "oxygens_on_one_Si": 14, "O_O_bonds": 0}, "structure_from_the_learned_potentials": {"cell_angstrom": [10.5, 10.5, 29.0], "elements": "O Si Si Si O O O Si O O O Si Si O Si O Si Si Si O Si O O Si O O O Si Si O O O O O Si O O Si O O Si O O O O Si O O Si O O O O Si O Si O O O Si Si O O Si O O O O O O O O Hf O O Hf O O O O Hf O O Hf Hf O Hf O O O Hf O Hf O O O O O Hf O Hf O O O Hf O O Hf O O Hf Hf O O Hf O O O O Hf Hf O O O O Hf O Hf O O Hf O O O Hf O O O Hf O Hf O O Hf O O O Ca Nb O O Ca O O Ca Ca O O Ca O Nb Ca O", "tags": "1110001111100100011011100101100111000101100000110010101100000111001000012121221112122112221111122121211122121111212222112211112222121122222211211111111111111111111", "positions_angstrom": [[4.061, 6.271, 17.727], [4.36, 4.08, 11.5], [6.376, 7.415, 9.206], [1.159, 3.825, 6.025], [6.919, 7.622, 6.041], [6.469, 1.469, 6.262], [10.008, 4.119, 9.941], [8.65, 3.661, 10.747], [9.715, 3.542, 18.074], [7.738, 0.601, 11.265], [3.381, 5.251, 12.122], [8.874, 3.632, 6.351], [10.361, 4.846, 8.526], [1.613, 9.896, 10.684], [3.841, 4.795, 5.829], [1.033, 4.197, 7.612], [7.846, 0.888, 6.94], [7.126, 1.238, 9.902], [4.706, 9.95, 9.942], [4.77, 3.497, 5.43], [9.304, 7.73, 16.293], [10.084, 0.793, 10.399], [0.456, 1.949, 16.267], [8.081, 8.376, 6.925], [1.217, 0.791, 8.262], [8.12, 8.838, 16.192], [1.856, 8.238, 7.443], [2.416, 6.372, 12.738], [0.614, 10.405, 9.524], [8.982, 2.022, 6.644], [10.392, 9.069, 8.895], [4.211, 2.648, 12.113], [5.51, 8.556, 9.924], [4.001, 9.942, 11.388], [2.26, 1.358, 7.159], [3.602, 4.779, 7.428], [3.718, 9.927, 8.653], [9.248, 0.939, 11.802], [2.317, 4.683, 5.237], [7.505, 2.855, 9.967], [2.562, 9.377, 11.893], [7.567, 8.204, 8.484], [1.594, 2.268, 6.011], [10.159, 4.002, 5.399], [4.715, 6.122, 5.508], [6.066, 3.047, 6.313], [6.952, 6.387, 10.264], [5.575, 0.818, 9.843], [0.318, 7.854, 7.918], [0.245, 6.421, 8.692], [0.562, 4.809, 16.36], [8.157, 9.908, 6.384], [6.167, 5.083, 16.037], [4.162, 3.597, 8.371], [9.214, 2.648, 11.93], [6.945, 5.803, 11.782], [7.372, 3.883, 5.789], [3.384, 2.216, 7.972], [7.768, 0.681, 8.525], [3.17, 9.232, 7.276], [5.41, 7.195, 6.517], [4.072, 4.059, 9.885], [8.385, 4.927, 11.734], [0.41, 3.39, 15.547], [5.585, 6.609, 8.032], [2.811, 0.039, 6.383], [9.651, 0.374, 13.21], [9.612, 7.793, 6.798], [8.996, 4.578, 7.673], [4.389, 8.449, 6.585], [5.712, 3.369, 7.885], [0.885, 5.688, 12.647], [4.239, 0.032, 23.334], [1.816, 5.272, 20.083], [5.711, 0.034, 21.95], [3.253, 10.483, 19.554], [2.946, 8.79, 23.707], [8.231, 7.032, 21.755], [7.098, 0.069, 18.149], [4.34, 8.611, 19.308], [0.52, 1.776, 18.403], [8.235, 3.533, 21.756], [1.605, 7.0, 18.13], [4.239, 3.533, 23.337], [6.823, 5.286, 22.241], [1.896, 8.775, 20.038], [0.507, 5.22, 18.456], [5.706, 7.034, 21.947], [0.14, 1.783, 23.758], [0.14, 8.784, 23.76], [5.901, 1.702, 18.43], [9.545, 5.37, 19.826], [8.438, 3.555, 19.678], [7.099, 1.793, 20.087], [4.382, 5.167, 19.926], [2.986, 0.034, 21.749], [5.387, 8.782, 23.763], [7.119, 8.811, 20.093], [9.491, 3.533, 23.338], [6.772, 7.06, 18.143], [1.573, 5.288, 22.235], [4.391, 1.826, 19.836], [1.814, 3.541, 18.228], [9.829, 0.073, 18.025], [1.576, 1.785, 22.234], [0.455, 7.036, 21.945], [1.5, 3.544, 14.349], [6.826, 1.783, 22.242], [4.578, 0.212, 17.968], [9.596, 1.792, 19.875], [5.777, 8.965, 17.845], [8.271, 7.115, 19.633], [5.711, 3.534, 21.95], [7.054, 5.344, 20.093], [1.575, 8.786, 22.233], [0.46, 0.035, 21.944], [0.138, 5.285, 23.76], [5.384, 5.284, 23.763], [6.304, 1.888, 16.192], [3.199, 3.476, 19.688], [9.489, 7.034, 23.337], [8.237, 0.027, 21.757], [8.865, 6.534, 15.341], [9.633, 8.738, 19.794], [5.86, 4.613, 11.803], [8.475, 10.496, 19.643], [2.984, 3.536, 21.753], [9.494, 0.031, 23.336], [8.197, 5.286, 23.711], [8.2, 1.786, 23.712], [0.569, 8.854, 18.377], [2.944, 5.289, 23.706], [1.838, 10.493, 18.095], [7.032, 3.628, 18.172], [6.824, 8.784, 22.24], [2.979, 7.043, 21.751], [0.458, 3.536, 21.945], [2.947, 1.786, 23.706], [4.236, 7.035, 23.335], [5.388, 1.783, 23.763], [3.156, 6.928, 19.504], [1.851, 1.729, 20.057], [8.197, 8.783, 23.713], [5.737, 5.331, 18.424], [2.733, 6.732, 14.293], [2.453, 7.75, 11.887], [3.89, 3.333, 14.958], [2.783, 5.306, 15.955], [5.316, 3.398, 16.011], [6.823, 6.835, 12.941], [0.239, 8.602, 16.21], [8.445, 4.612, 16.236], [2.392, 9.974, 13.389], [9.521, 7.035, 17.835], [2.851, 8.761, 15.246], [9.486, 0.116, 15.452], [5.017, 8.594, 16.11], [4.54, 3.447, 17.767], [6.667, 7.342, 14.993], [1.276, 2.898, 11.946], [0.219, 3.941, 12.835], [2.801, 1.834, 13.372], [9.577, 3.515, 14.584]]}, "structure_after_r2SCAN": {"cell_angstrom": [10.5, 10.5, 29.0], "elements": "O Si Si Si O O O Si O O O Si Si O Si O Si Si Si O Si O O Si O O O Si Si O O O O O Si O O Si O O Si O O O O Si O O Si O O O O Si O Si O O O Si Si O O Si O O O O O O O O Hf O O Hf O O O O Hf O O Hf Hf O Hf O O O Hf O Hf O O O O O Hf O Hf O O O Hf O O Hf O O Hf Hf O O Hf O O O O Hf Hf O O O O Hf O Hf O O Hf O O O Hf O O O Hf O Hf O O Hf O O O Ca Nb O O Ca O O Ca Ca O O Ca O Nb Ca O", "tags": "1110001111100100011011100101100111000101100000110010101100000111001000012121221112122112221111122121211122121111212222112211112222121122222211211111111111111111111", "positions_angstrom": [[4.273, 5.941, 17.519], [4.454, 4.032, 11.468], [6.382, 7.404, 9.196], [1.159, 3.825, 6.025], [6.919, 7.622, 6.041], [6.469, 1.469, 6.262], [10.033, 4.099, 9.937], [8.665, 3.643, 10.732], [9.954, 3.209, 17.85], [7.743, 0.576, 11.253], [3.458, 5.152, 12.137], [8.874, 3.632, 6.351], [10.361, 4.846, 8.526], [1.59, 9.847, 10.688], [3.841, 4.795, 5.829], [1.033, 4.197, 7.612], [7.846, 0.888, 6.94], [7.123, 1.226, 9.898], [4.712, 9.925, 9.934], [4.77, 3.497, 5.43], [9.52, 7.398, 16.068], [10.086, 0.787, 10.349], [0.72, 1.652, 16.046], [8.081, 8.376, 6.925], [1.217, 0.791, 8.262], [8.337, 8.511, 16.048], [1.856, 8.238, 7.443], [2.451, 6.279, 12.656], [0.624, 10.391, 9.508], [8.982, 2.022, 6.644], [10.392, 9.069, 8.895], [4.392, 2.574, 12.027], [5.507, 8.524, 9.944], [3.974, 9.934, 11.372], [2.26, 1.358, 7.159], [3.602, 4.779, 7.428], [3.718, 9.927, 8.653], [9.265, 0.892, 11.75], [2.317, 4.683, 5.237], [7.503, 2.84, 9.98], [2.559, 9.257, 11.843], [7.567, 8.204, 8.484], [1.594, 2.268, 6.011], [10.159, 4.002, 5.399], [4.715, 6.122, 5.508], [6.066, 3.047, 6.313], [6.991, 6.324, 10.179], [5.579, 0.789, 9.843], [0.318, 7.854, 7.918], [0.245, 6.421, 8.692], [0.805, 4.515, 16.168], [8.157, 9.908, 6.384], [6.375, 4.77, 15.827], [4.162, 3.597, 8.371], [9.263, 2.607, 11.886], [7.003, 5.8, 11.71], [7.372, 3.883, 5.789], [3.384, 2.216, 7.972], [7.768, 0.681, 8.525], [3.17, 9.232, 7.276], [5.41, 7.195, 6.517], [4.093, 4.074, 9.878], [8.415, 4.907, 11.705], [0.634, 3.103, 15.349], [5.585, 6.609, 8.032], [2.811, 0.039, 6.383], [9.716, 0.298, 13.126], [9.612, 7.793, 6.798], [8.996, 4.578, 7.673], [4.389, 8.449, 6.585], [5.712, 3.369, 7.885], [0.954, 5.554, 12.533], [4.48, -0.303, 23.096], [2.056, 4.946, 19.854], [5.953, -0.302, 21.711], [3.483, 10.16, 19.327], [3.188, 8.455, 23.468], [8.473, 6.696, 21.517], [7.349, -0.232, 17.922], [4.57, 8.28, 19.119], [0.766, 1.466, 18.177], [8.476, 3.197, 21.518], [1.819, 6.688, 17.911], [4.481, 3.198, 23.099], [7.065, 4.95, 22.002], [2.118, 8.462, 19.812], [0.74, 4.901, 18.244], [5.948, 6.699, 21.709], [0.382, 1.447, 23.519], [0.381, 8.449, 23.521], [6.128, 1.382, 18.202], [9.776, 5.036, 19.612], [8.67, 3.221, 19.441], [7.342, 1.469, 19.856], [4.62, 4.851, 19.721], [3.227, -0.301, 21.51], [5.628, 8.446, 23.524], [7.349, 8.48, 19.845], [9.732, 3.197, 23.099], [6.993, 6.72, 17.91], [1.814, 4.952, 21.997], [4.629, 1.51, 19.627], [2.048, 3.212, 18.015], [10.078, -0.229, 17.803], [1.818, 1.45, 21.996], [0.697, 6.701, 21.706], [1.688, 3.313, 14.128], [7.068, 1.448, 22.004], [4.821, -0.118, 17.784], [9.844, 1.471, 19.655], [6.028, 8.651, 17.681], [8.499, 6.769, 19.388], [5.952, 3.199, 21.712], [7.283, 5.006, 19.855], [1.817, 8.45, 21.994], [0.702, -0.301, 21.705], [0.379, 4.949, 23.521], [5.626, 4.949, 23.525], [6.46, 1.534, 15.986], [3.452, 3.159, 19.449], [9.73, 6.698, 23.098], [8.479, -0.308, 21.518], [9.082, 6.251, 15.062], [9.854, 8.393, 19.524], [5.925, 4.611, 11.804], [8.717, 10.179, 19.406], [3.225, 3.2, 21.514], [9.735, -0.304, 23.098], [8.439, 4.95, 23.472], [8.442, 1.45, 23.473], [0.808, 8.544, 18.144], [3.185, 4.954, 23.468], [2.103, 10.139, 17.821], [7.274, 3.301, 17.933], [7.066, 8.448, 22.002], [3.221, 6.708, 21.512], [0.7, 3.2, 21.706], [3.189, 1.451, 23.467], [4.478, 6.7, 23.097], [5.629, 1.448, 23.524], [3.383, 6.604, 19.278], [2.092, 1.375, 19.814], [8.439, 8.448, 23.475], [5.959, 4.998, 18.197], [2.768, 6.65, 14.201], [2.506, 7.632, 11.757], [4.049, 3.036, 14.807], [2.995, 5.094, 15.713], [5.521, 3.076, 15.788], [6.876, 6.916, 12.788], [0.438, 8.282, 16.024], [8.68, 4.382, 16.072], [2.401, 9.793, 13.359], [9.71, 6.616, 17.575], [3.023, 8.634, 15.194], [9.656, -0.17, 15.309], [5.212, 8.294, 15.98], [4.78, 3.134, 17.576], [6.832, 7.076, 14.88], [1.408, 2.753, 11.713], [0.376, 3.762, 12.668], [2.937, 1.596, 13.108], [9.774, 3.253, 14.446]]}, "run_times": ["melt and quench of 2 cells with the learned potential PET-MAD, 64 runs (163 atoms): 3,437 to 7,328 s each on 4 vCPUs (AMD EPYC).", "r²SCAN relaxation, 128 runs (163 atoms): 124 to 927 s each on 16 vCPUs (AMD EPYC, Intel Xeon).", "HSE06 single point, 4 runs (163 atoms): 582 to 1,084 s each on 16 vCPUs (AMD EPYC, Intel Xeon)."]}